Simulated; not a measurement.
{"formula": "Rb2LiCl3", "space_group": "Cmcm", "property": "Bader charges", "method": {"name": "r²SCAN+rVV10, with Bader's analysis of the density", "program": "our DFT code", "known_error": "In our tests on over 100 crystals, our DFT code's and VASP's mean charges of an element differed by 0.01 e in the median, and by about 0.3 e at most, in perchlorates, where our DFT code's match a calculation with all the electrons."}, "notes": ["A Bader charge is not an oxidation state: in a salt it's usually smaller, and in an alloy it also counts how the atoms share the space.", "Our own script averages the atoms' charges, and gives any maximum of the density on a bond between two like atoms of a non-metal or metalloid to those atoms.", "The remaining notes are on the crystal's structure and ground state.", "The gap of a halide in r²SCAN+rVV10 is typically 25 to 35% too narrow, by our tests."], "structure": {"cell": {"a": 4.025, "b": 22.087, "c": 7.366}, "sites": [["Rb", "4c", 0, 0.0044, 0.25], ["Rb", "4c", 0, 0.8253, 0.25], ["Li", "4c", 0, 0.6512, 0.25], ["Cl", "4c", 0, 0.2092, 0.25], ["Cl", "8f", 0, 0.4132, 0.0039]], "relaxed_in": "r²SCAN+rVV10", "starting_structure": "a calculated one, made by putting other elements into a structure from the Materials Project or the Crystallography Open Database and relaxing it with the learned potential PET-OMat"}, "values": {"mean_charges_e": {"Rb": 0.85, "Li": 0.9, "Cl": -0.87}, "mean_basin_volumes_Å3": {"Rb": 26.7, "Li": 3.6, "Cl": 35.6}}, "ground_state": {"method": "r²SCAN+rVV10", "program": "our DFT code", "energy_above_hull_meV_per_atom": 2, "magnetic_order": "none"}, "run_times": {"this_property": ["Our DFT code, r²SCAN+rVV10 single point with Bader charges (12 atoms, 135 k-points): 29 s on 4 vCPUs (Intel Xeon)."]}}